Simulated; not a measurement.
{"material": "amorphous Si₇₆Zr₂₄ oxide", "nominal_atomic_percent": {"O": 66.67, "Si": 25.33, "Zr": 8.0}, "how_its_cells_were_made": "The learned potential PET-MAD-S 1.6 cooled 6 melts of about 100 atoms (starting temperature 4200 to 4500 K) at 91 to 99 K/ps, with its pressure corrected to DFT's, to 45% of their starting temperature, and then to 300 K in a few ps. VASP, in r²SCAN+rVV10 without spin, then relaxed each glass's atoms and volume at 0 K. Springs kept the hot anions from pairing. So fast a quench leaves more disorder than a real glass has, and the composition may really crystallise or unmix.", "cell": "Number 5 of 6. One cell's values scatter about the glass's.", "atoms_in_the_cell": {"O": 66, "Si": 25, "Zr": 8}, "structure": {"method": "A learned potential's quench, last relaxed in r²SCAN+rVV10 by our DFT code.", "cubic_cell_side_angstrom": 11.66, "positions_angstrom": {"O": [[9.16, 0.9, 4.77], [4.65, 2.22, 3.32], [6.4, 7.15, 2.58], [10.32, 2.75, 6.27], [2.8, 5.49, 5.64], [7.21, 11.09, 5.63], [6.51, 9.63, 1.97], [0.67, 2.53, 1.73], [2.0, 1.63, 8.11], [3.96, 0.24, 5.64], [9.61, 2.17, 1.89], [4.51, 2.68, 7.84], [2.92, 9.47, 5.06], [2.65, 2.75, 5.86], [8.81, 8.38, 2.19], [0.83, 7.48, 0.77], [11.08, 6.43, 2.71], [11.33, 4.62, 0.57], [0.62, 6.93, 5.1], [10.92, 8.93, 4.13], [4.78, 3.15, 0.85], [4.46, 10.88, 0.92], [2.02, 0.21, 3.42], [2.71, 9.05, 0.11], [11.26, 2.05, 3.94], [2.34, 4.47, 0.77], [0.2, 3.88, 9.67], [2.5, 6.84, 2.34], [4.92, 4.77, 2.87], [2.76, 10.2, 7.57], [9.58, 11.24, 10.32], [4.15, 4.76, 10.51], [8.98, 3.64, 8.32], [0.4, 4.96, 6.69], [8.65, 2.11, 10.42], [9.58, 10.62, 6.61], [5.3, 9.53, 5.96], [9.05, 4.7, 10.71], [1.9, 11.45, 0.79], [8.93, 4.75, 1.65], [0.23, 10.62, 9.21], [3.95, 8.65, 2.23], [9.7, 9.1, 8.78], [3.25, 11.17, 10.23], [2.71, 2.53, 10.91], [1.24, 9.44, 2.29], [10.12, 6.8, 0.11], [11.21, 1.46, 11.12], [2.64, 4.25, 8.2], [4.78, 10.69, 3.58], [4.84, 5.84, 7.42], [7.36, 8.79, 4.37], [10.46, 1.46, 8.64], [7.69, 8.86, 6.99], [6.75, 3.93, 9.58], [8.33, 1.28, 7.19], [10.97, 9.04, 11.06], [11.36, 0.05, 2.18], [1.1, 4.61, 3.96], [0.72, 9.12, 6.42], [2.93, 7.64, 7.02], [10.1, 7.97, 6.43], [7.0, 3.08, 2.3], [9.0, 3.46, 4.03], [0.43, 6.84, 9.79], [4.71, 7.03, 5.03]], "Si": [[10.53, 10.02, 9.82], [11.12, 1.68, 2.36], [2.29, 8.31, 1.52], [7.32, 8.47, 2.77], [9.92, 2.33, 4.77], [2.93, 2.78, 7.46], [9.82, 5.2, 0.36], [3.88, 6.5, 6.31], [1.23, 11.14, 2.23], [8.3, 3.59, 9.8], [8.59, 3.36, 2.45], [4.25, 10.41, 5.09], [9.54, 2.31, 7.61], [11.48, 7.49, 11.1], [1.19, 5.43, 5.36], [2.33, 9.07, 6.53], [3.11, 10.64, 0.05], [5.38, 3.3, 2.35], [6.89, 9.51, 5.73], [9.28, 9.13, 7.22], [11.4, 8.22, 5.49], [4.96, 9.98, 2.15], [9.96, 1.15, 10.17], [8.57, 0.13, 6.06], [3.57, 3.73, 11.61]], "Zr": [[3.18, 1.52, 4.4], [1.96, 11.46, 8.79], [0.82, 2.96, 11.38], [10.76, 8.24, 2.3], [4.98, 4.36, 8.76], [0.99, 5.31, 2.12], [4.59, 6.66, 3.12], [0.92, 5.21, 8.58]]}}, "density": {"method": "The volume that VASP's r²SCAN+rVV10 gave after the learned potential's quench.", "known_error": "It was 4% from the measured density (root mean square) in 45 oxide glasses and dense films.", "caution": "Some of these results are doubtful; see the notes after them.", "g_per_cm3": 2.61, "notes_on_the_results": {"caution": ["In this cell, 9.6% of the volume lies over 2.2 Å from any atom, where another cell of this glass has 3%. Such holes can put the density, the conductivity and the dielectric constants far under a dense film's."]}}, "thermal_conductivity": {"method": "Calculated by the harmonic theory of Allen and Feldman, in r²SCAN+rVV10 without spin, by our plane-wave PAW DFT code. That relaxed the cell's atoms again at its volume, to 0.003 eV/Å, and found its force constants by perturbation theory, at 500 eV and Γ. They were interpolated to 4×4×4 wavevectors, with the long-ranged forces of the Born charges. A mode's diffusivity sums its couplings to the others by the heat flux, and we gave that sum's delta function a Gaussian's standard deviation of 1.4 meV, which is four spacings of the lower half of the modes. The modes have Bose–Einstein statistics, and the structure is frozen at every temperature. Anharmonicity, the long free paths of sound waves, any electrons' heat and a film's interfaces are left out.", "known_error": "It usually reads low, and it failed its check on films. For about 55 bulk oxide glasses at room temperature, it gave a median 0.8 of the measured value, and 0.65 to 1.1 for eight in ten. About a quarter of those were measured as diffusivities, which we multiplied by our own heat capacities. For 19 oxide and nitride films the median was 0.8 too, but that range was 0.5 to 1.6, and it predicted the changes between one laboratory's films no better than assuming none. In–Zn and In–Ga–Zn oxides read 0.45 to 0.75, and no oxide of Hf or Zr could be checked. Other temperatures are nearly unchecked, and the cold values can be much lower still, as Si₃N₄'s was at 100 K.", "at_300_k_w_per_m_k": 0.618, "along_x_y_and_z_at_300_k_w_per_m_k": [0.613, 0.564, 0.676], "by_temperature_w_per_m_k": {"100 K": 0.343, "150 K": 0.449, "200 K": 0.522, "250 K": 0.576, "300 K": 0.618, "400 K": 0.678, "500 K": 0.717, "600 K": 0.743}}, "dielectric_response": {"method": "Perturbation theory in r²SCAN+rVV10 by our DFT code, on a shifted 2×2×2 mesh, with the ions' part from the harmonic modes at Γ. One soft mode can dominate that part in a cell.", "known_error": "These weren't themselves checked against measurements. In 356 oxide cells both constants were a median 2% above those of a method in VASP, whose static constant erred by about 25% against measured oxides. That one was 1.6 to 1.8 times too high for five of nine films with much La or Zr, and only 0.4 to 0.6 of the four highest measured constants, those of Nb₂O₅, SrTa₂O₆, LaLuO₃ and a bismuth borate.", "electronic_dielectric_constant": 2.4, "static_dielectric_constant": 5.45, "mean_born_charges_e": {"O": -1.75, "Si": 3.28, "Zr": 4.2}}, "run_times": ["r²SCAN+rVV10 relaxation, perturbation theory with a field and Allen–Feldman sums in our DFT code (99 atoms): 521 s on 16 vCPUs (AMD EPYC)."]}